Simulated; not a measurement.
{"formula": "CaAgZn3", "space_group": "I4mm", "property": "Bader charges", "method": {"name": "r²SCAN, with Bader's analysis of the density", "program": "our DFT code", "known_error": "In our tests on over 100 crystals, our DFT code's and VASP's mean charges of an element differed by 0.01 e in the median, and by about 0.3 e at most, in perchlorates, where our DFT code's match a calculation with all the electrons."}, "notes": ["Sites are numbered by element in the order of the structure's list, and are given only where an element's atoms differ by 0.05 e or more.", "A Bader charge is not an oxidation state: in a salt it's usually smaller, and in an alloy it also counts how the atoms share the space.", "Our own script averages the atoms' charges, and gives any maximum of the density on a bond between two like atoms of a non-metal or metalloid to those atoms.", "Electrons between the atoms, as in an electride, count as an atom's unless the density has a maximum there."], "structure": {"cell": {"a": 4.172, "c": 11.164}, "sites": [["Ca", "2a", 0, 0, 0], ["Ag", "2a", 0, 0, 0.3853], ["Zn", "2a", 0, 0, 0.6146], ["Zn", "4b", 0, 0.5, 0.2424]], "relaxed_in": "r²SCAN", "starting_structure": "a calculated one from the Alexandria database"}, "values": {"mean_charges_e": {"Ca": 1.42, "Ag": -0.83, "Zn": -0.2}, "charges_of_unlike_sites_e": {"Zn1": -0.41, "Zn2": -0.09}, "mean_basin_volumes_Å3": {"Ca": 14.7, "Ag": 25.6, "Zn": 18.9}}, "ground_state": {"method": "r²SCAN", "program": "our DFT code", "energy_above_hull_meV_per_atom": 55, "magnetic_order": "none"}, "run_times": {"this_property": ["Our DFT code, r²SCAN single point with Bader charges (5 atoms, 864 k-points): 30 s on 4 vCPUs (Intel Xeon)."]}}